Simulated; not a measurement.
{"formula": "FrEuO2", "space_group": "P6_3/mmc", "property": "electric field gradients and quadrupole couplings", "method": {"name": "r²SCAN", "program": "dft", "known_error": "In our tests on 74 crystals, none a known magnet or with a U, 83 quadrupole couplings lay typically 10% from the measured ones, but small ones can be far off, and in four salts with nearly degenerate d orbitals Fe's Mössbauer splittings were mostly 1.6 to 3 times too large."}, "notes": ["The gradients are for atoms at rest. Vzz is the tensor's principal value of largest size. A coupling is the size of eQVzz/h, for the isotope's tabulated quadrupole moment Q (Stone, IAEA, INDC(NDS)-0833, 2021).", "Spin–orbit coupling is left out, which can move the gradients at and beside Eu. In our tests it moved some heavy elements' by next to nothing, and Bi's in Bi₂Se₃ by over half.", "We haven't compared a gradient at Fr with measurement, so the known error doesn't cover it.", "The gradients are those of the magnetic state, whose order, uneven filling of the orbitals or slight distortion can give a site a gradient or an asymmetry that the structure's symmetry forbids. Where it makes a site's atoms differ, the largest is given. An NQR line leaves out the hyperfine field of that order, which would split it.", "The remaining notes are on the crystal's structure and ground state.", "Nearly all the compounds of Fr from which the hull is built are copies of like elements' compounds, so a missing competing phase is likelier than usual.", "r²SCAN puts Eu's filled 4f levels too high, which narrows the gap of a compound of divalent Eu or closes it, and its volume can be 5% too small. It also binds trivalent Eu too weakly, by about 0.6 eV for each Eu atom beyond its usual error, in our test against measurement.", "Beside the open 4f shell of trivalent Ce, Eu or Yb, the gap in r²SCAN usually opens at the 4f levels, and was 4 to 8 times too narrow in our tests on five oxides.", "r²SCAN can choose the wrong magnetic order, or give one to a crystal that really has none."], "caution": "The crystal's structure or ground state is in some doubt; see the notes after the results.", "values": {"sites": {"Fr": {"Vzz_1e21_V_per_m2": -51.5, "asymmetry": 0.0}, "Eu": {"Vzz_1e21_V_per_m2": null}, "O": {"Vzz_1e21_V_per_m2": 1.3, "asymmetry": 0.0, "Vzz_axis": "along c", "isotope": "17O", "quadrupole_coupling_size_MHz": 0.806, "highest_NQR_line_MHz": 0.242}}}, "structure": {"cell": {"a": 3.665, "c": 13.828}, "sites": [["Fr", "2c", "1/3", "2/3", 0.25], ["Eu", "2a", 0, 0, 0], ["O", "4f", "1/3", "2/3", 0.5806]], "relaxed_in": "r²SCAN", "starting_structure": "a guess, made by putting other elements into another crystal's structure, with its cell estimated from like compounds, by learned potentials and a fit to DFT's volumes"}, "ground_state": {"method": "r²SCAN", "program": "dft", "energy_above_hull_meV_per_atom": 0, "magnetic_order": "ferromagnetic", "kind_of_order_is_decided_in_this_method": false}, "notes_on_the_results": {"notes": ["In 10²¹ V/m², Vzz comes out as +20.2 (asymmetry 0.00) at Eu. That isn't given as a value, since the f shell isn't half full, and this calculation can't be relied on for which of its orbitals are filled.", "By Löwdin's projections, O's p orbital along the axis of Vzz holds 1.68 electrons, and the two across it 1.68 each on average. These counts move charge from anions to cations, so they compare only between sites with like neighbours, and to about 0.03 electron. In our tests an imbalance of under 0.2 electron followed the gradient poorly.", "The remaining notes are on the crystal's structure and ground state.", "Its Eu has a moment of about 6 μB, which marks it as trivalent, or nearly so. The real trivalent ion has no moment in its ground state, since its orbital moment, which is left out here, cancels its spin. r²SCAN also puts its one empty majority-spin 4f level at or just above the Fermi level, which closes any real gap or makes it far too narrow.", "The magnetic order is undecided, since the lowest states are too close to rank with confidence."]}, "run_times": {"this_property": ["r²SCAN single point with electric field gradients (8 atoms, 400 k-points, spin-polarised): 62 s on 4 vCPUs (Intel Xeon).", "r²SCAN single point (8 atoms, 400 k-points, spin-polarised): 2.0 min on 4 vCPUs (Intel Xeon).", "Together these used 12 vCPU-minutes."]}}